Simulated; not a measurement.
{"formula": "NaSbBr2F4", "space_group": "P4_2/m", "property": "relaxed structure and formation energy", "method": {"name": "r²SCAN", "program": "dft", "known_error": "On oxides and halides in our tests, it missed measured formation enthalpies by 0.07 eV per atom and volumes by 1% on average. Its competing phases and elements may have used any of our builds. Put on one zero, their energies agreed within 0.13 meV per atom in nine of ten, but about one magnetic run in fifty ended in another state."}, "notes": ["A learned potential took the relaxation's first steps, and DFT finished it. No distortion of lower symmetry was looked for, except any that an order of spins or orbitals brings, so the crystal may be unstable against one.", "The values with spin–orbit coupling rest on a further run, with no atom moved. All the others leave it out.", "The hull is built from a list of measured and predicted phases of these elements, in the same method. Most of those were relaxed by a learned potential and then loosely by DFT, which in a few left the potential's cell as it was.", "The formation energy is relative to bcc Na, rhombohedral Sb, solid Br₂ and F₂ molecules.", "Our list of phases has no other structure of this formula, so none was compared.", "The gap of a halide in r²SCAN is typically 25 to 35% too narrow, by our tests."], "values": {"formation_energy_eV_per_atom": -2.068, "energy_above_hull_meV_per_atom": 25, "cohesive_energy_eV_per_atom": 3.29, "band_gap_eV": 3.03, "gap_is_direct": false, "least_direct_gap_eV": 3.24, "density_g_per_cm3": 3.66, "volume_Å3_per_atom": 21.58, "magnetic_order": "none", "formation_energy_with_spin_orbit_eV_per_atom": -2.062, "band_gap_with_spin_orbit_eV": 2.97, "least_direct_gap_with_spin_orbit_eV": 3.2, "dimensions_of_bonding": 3, "is_polar": false, "nearest_neighbours_Å": {"Sb–F": 1.93, "Na–F": 2.31, "Sb–Br": 2.48}, "neighbours": {"Na": "4 F at 2.31 Å and 4 Br at 3.39 Å", "Sb": "4 F at 1.93 Å and 2 Br at 2.48 Å [SbF₄Br₂ octahedron]", "Br": "1 Sb at 2.48 Å and 2 Na at 3.39 Å", "F": "1 Sb at 1.93 Å and 1 Na at 2.31 Å"}, "shortest_distances_of_other_pairs_Å": {"Na–Sb": 3.84}, "lowest_mixture_of_other_formulas": [{"formula": "NaSbF6", "space_group": "R-3", "share_of_atoms": 0.667, "formation_energy_eV_per_atom": -2.73, "structure_is_by_analogy": true}, {"formula": "NaSbBr6", "space_group": "P4_2/m", "share_of_atoms": 0.333, "formation_energy_eV_per_atom": -0.817, "structure_is_by_analogy": true}], "energy_above_that_mixture_meV_per_atom": 25}, "structure": {"cell": {"a": 5.967, "c": 9.699}, "sites": [["Na", "2e", 0, 0, 0.25], ["Sb", "2c", 0, 0.5, 0], ["Br", "4j", 0.3205, 0.2349, 0], ["F", "8k", 0.1368, 0.6833, 0.1408]], "relaxed_in": "r²SCAN", "before_relaxation": {"source": "a calculated one, made by putting other elements into a structure from the Materials Project or the Crystallography Open Database and relaxing it with the learned potential PET-OMat", "space_group": "P4_2/m", "cell": {"a": 6.102, "c": 10.071}, "sites": [["Na", "2e", 0, 0, 0.25], ["Sb", "2c", 0, 0.5, 0], ["Br", "4j", 0.3235, 0.248, 0], ["F", "8k", 0.1302, 0.6874, 0.1376]]}}, "notes_on_the_results": {"notes": ["Through its 4 Br and 4 F, Na shares edges with 2 Na and 4 Sb. Through its 2 Br and 4 F, Sb shares edges with 4 Na.", "No moments survive from a start with parallel spins.", "The band gap is indirect, from A to Γ. The least direct gap lies at Γ."]}, "run_times": {"relaxation_and_ground_state": ["r²SCAN single point, 3 runs (16 atoms): from 6 s (16 k-points) to 16 s (128 k-points) on 4 vCPUs (AMD EPYC), summing to 33 s.", "r²SCAN relaxation (16 atoms, 36 k-points, 5 steps): 14 s on 4 vCPUs (AMD EPYC).", "r²SCAN single point with band energies (16 atoms, 36 k-points, bands at 48 k-points): 14 s on 16 vCPUs (Intel Xeon).", "r²SCAN single point with band energies (16 atoms, 36 k-points, bands at 7 k-points): 7 s on 4 vCPUs (AMD EPYC).", "r²SCAN+SOC single point with band energies (16 atoms, 16 k-points, bands at 12 k-points): 13 s on 16 vCPUs (Intel Xeon).", "Together these used 11 vCPU-minutes."]}}